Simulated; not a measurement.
{"formula": "C7H6ClN5Zn", "space_group": "P2_1/c", "property": "orbital make-up of the electronic states", "method": {"name": "r²SCAN+rVV10, with Löwdin's projections of the states", "program": "our DFT code", "known_error": "In our tests on 61 crystals, our DFT code and VASP agreed within 0.05 eV on a centre and 1 point on a share nine times in ten, but another choice of orbitals often changes a share by 10 to 60% of itself, and typically moves a centre by 0.1 eV, or by 0.3 for an early metal's d and 0.7 for a metal's p."}, "notes": ["Our DFT code projects the states on free atoms' orbitals, made orthogonal by Löwdin's method, and our own script averages over energy, so counts and shares are approximate.", "A shell's centre is the mean energy of the middle 80% of its filled states, over all its element's atoms, and its marks are the means around their 10% and 90% points. Its count includes its share of the bonds, so a formally empty shell has one too.", "What a shell has below the lowest energy that is counted, as in the 2s bands of N, O and F, is left out, so its count can be short.", "In our tests against measurement (in arXiv:1505.05245 and arXiv:2007.11150), r²SCAN put the d states of Zn and Cd 1.6 to 3.2 eV too high.", "Energies are from the valence-band top, and states are counted down to −12 eV, or −17 for Zn 3d. A shell may have gaps between its marks, so its centre is a mean and needn't be a level. Weight in a distant band can pull a mark far out, and the centre too.", "The shares of the highest filled and the lowest empty state are means over any states that are degenerate with them. Those within 0.3 eV can differ, since a flatter band nearby can outweigh that state.", "The rest of the states lies in shells that aren't named, such as most elements' outer s, or in no orbital, as between the atoms. Most metals' empty p shells aren't projected on, so their neighbours' counts and shares take in part of that weight.", "The remaining notes are on the crystal's structure and ground state.", "The gap in r²SCAN+rVV10 is typically 20 to 30% too narrow, by our tests."], "structure": {"cell": {"a": 8.655, "b": 9.206, "c": 14.095, "beta": 124.01}, "sites": [["Zn", "4e", 0.0666, 0.2287, 0.408], ["C", "4e", 0.0272, 0.0442, 0.7337], ["C", "4e", 0.2043, 0.0752, 0.7447], ["C", "4e", 0.3145, 0.0832, 0.0918], ["C", "4e", 0.3608, 0.6307, 0.3916], ["C", "4e", 0.366, 0.5218, 0.325], ["C", "4e", 0.4673, -0.0005, 0.1663], ["C", "4e", 0.4798, 0.2111, 0.0355], ["N", "4e", 0.0406, 0.6154, 0.7148], ["N", "4e", 0.0926, 0.0599, 0.3313], ["N", "4e", 0.2057, 0.5536, 0.7503], ["N", "4e", 0.2367, 0.0513, 0.3193], ["N", "4e", 0.319, 0.1875, 0.0266], ["H", "4e", 0.1782, 0.0663, 0.6594], ["H", "4e", 0.1828, 0.0673, 0.0828], ["H", "4e", 0.2442, 0.1883, 0.7712], ["H", "4e", 0.2362, 0.6537, 0.3898], ["H", "4e", 0.4534, 0.5832, 0.7156], ["H", "4e", 0.4784, 0.204, 0.4817], ["Cl", "4e", 0.1147, 0.7085, 0.0288]], "relaxed_in": "r²SCAN+rVV10", "starting_structure": "a measured one from the Crystallography Open Database"}, "values": {"filled_shells": {"Zn 3d": {"electrons_per_atom": 10.0, "centre_eV": -4.49, "lower_mark_eV": -5.4, "upper_mark_eV": -2.5}, "C 2p": {"electrons_per_atom": 2.7, "centre_eV": -4.42, "lower_mark_eV": -9.2, "upper_mark_eV": -0.7}, "N 2p": {"electrons_per_atom": 3.4, "centre_eV": -3.9, "lower_mark_eV": -9.7, "upper_mark_eV": -0.9}, "H 1s": {"electrons_per_atom": 0.7, "centre_eV": -4.98, "lower_mark_eV": -9.0, "upper_mark_eV": -2.2}, "Cl 3p": {"electrons_per_atom": 5.7, "centre_eV": -0.59, "lower_mark_eV": -2.4, "upper_mark_eV": -0.1}}, "shares_within_0.3_eV_of_the_valence_band_top_percent": {"Cl 3p": 75, "C 2p": 12, "N 2p": 7, "Zn 3d": 4, "the rest": 2}, "shares_within_0.3_eV_of_the_conduction_band_bottom_percent": {"C 2p": 65, "N 2p": 26, "H 1s": 4, "the rest": 5}, "shares_of_the_highest_filled_state_percent": {"Cl 3p": 72, "C 2p": 15, "N 2p": 8, "Zn 3d": 3, "the rest": 1}, "shares_of_the_lowest_empty_state_percent": {"C 2p": 65, "N 2p": 26, "H 1s": 4, "the rest": 5}}, "ground_state": {"method": "r²SCAN+rVV10", "program": "our DFT code", "energy_above_hull_meV_per_atom": 231, "magnetic_order": "none"}, "run_times": {"this_property": ["Our DFT code, r²SCAN+rVV10 single point with density of states (80 atoms, 3×3×3 k-mesh, 210-point k-mesh for the density of states): 3.1 min on 16 vCPUs (AMD EPYC)."]}}